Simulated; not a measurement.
{"material": "ZrRhGe", "space_group": "Pnma (62)", "method": "Plane-wave PAW DFT in our DFT code, on a perfect, fully ordered crystal, which may really be disordered, or stable only at another pressure or temperature. The main method, r²SCAN, relaxed it at 0 K within its space group, and searched its primitive cell for a lower electronic or magnetic state. Its Fermi surface is in r²SCAN, PBEsol, LAK (the meta-GGA of Lebeda, Aschebrock and Kümmel), HSE06 and r²SCAN with spin–orbit coupling, all from that structure and any moments, with no further search. Spin–orbit coupling is left out unless it's named. The interpolated bands were cut into sheets at a row of energies, for a thermal mean at 295 K, and Chambers's formula was summed over the electrons' semiclassical orbits on them, without magnetic breakdown. Except in any section on phonons, the scattering isn't calculated. Every state is assumed to have either the same mean free path λ or the same relaxation time, whose size then cancels from the weak-field Hall coefficient.", "definitions": "The Hall tensor R is that of E = (R B) × J, and is negative for electrons. Its mean is a third of its trace. The Hall density is 1/|eR|, from that mean, and counts the carriers only for a single round pocket. ρλ is the resistivity times an equal path, and its mean is that of the mean conductivity. The Hall mobility is the size of the mean R over the mean resistivity, so in an anisotropic metal it mixes directions. It's left out where the anisotropy is extreme, or puts it above the mobility for every choice of axes. The ballistic conductance is per area of the named plane. x lies along a, y in the plane of a and b, and z at right angles to both.", "tests": "Our tests, as shares of a Hall tensor's largest component (or of 0.5e-10 m³/C, if that is more), for assumed scattering: in the main method, finer meshes and sheets moved about 4,000 metals' tensors at 0 K by a median 0.3%, about one in 100 by over 10%, and the worst by 56%. Our own sum over the triangles stands in for the orbits where the usual sheets failed, where ρλ differs over tenfold between directions, or where the tensors at 0 and 295 K lie very far apart. In PBEsol, VASP with BoltzTraP2 repeated 131 cells of up to 8 atoms within a median 2.5% for equal paths and 5% for equal times, though a tenth were over about 20% off, and the worst 73%. The finer settings moved the mean transverse magnetoresistance at 100 T nm by a median 0.3% of itself and up to 20%, where it's over 0.001%. HSE06's k-mesh is twice as coarse as the others', and neither it nor the phonons' meshes were tested.", "lab_check": "Our Hall coefficients missed their lab check, which was fixed beforehand for equal paths. In 15 nonmagnetic compounds at room temperature, two of them silicides and none an aluminide, the main method's differed from the measured ones by a median 59%, with one sign wrong, and 5 of 14 elements' signs were wrong too. For equal times the compounds' differed by 57%, with no sign wrong. With the phonons' own scattering they differed by 39%, with no sign wrong, in the 14 that gave a value. Most of the measurements are of films or were read off figures, and three doubtful ones were left out. Other studies of three of our worst misses, which we looked for only afterwards, differ from those used by up to tenfold and lie nearer to ours, so these figures may overstate our errors up to twofold.", "series": ["Crystals in Pnma with 4 Ge, 4 Rh and 4 X in the primitive cell: Hall coefficients", "Crystals in Pnma with 4 Ge, 4 Zr and 4 X in the primitive cell: Hall coefficients"], "doubts": ["Some of these results are doubtful; see the notes after them."], "with_the_phonons'_scattering": "Its phonons weren't calculated, so its stability is unchecked too.", "Hall_coefficient_at_295_K_for_assumed_scattering_1e-10_m3_C": {"r²SCAN": {"equal_mean_free_paths": {"field along a": -1.24, "field along b": 1.93, "field along c": 1.7, "mean": 0.797}, "equal_relaxation_times": {"field along a": -0.569, "field along b": 2.14, "field along c": 1.58, "mean": 1.05}}, "PBEsol": {"equal_mean_free_paths": {"field along a": -0.902, "field along b": 1.86, "field along c": 1.8, "mean": 0.92}, "equal_relaxation_times": {"field along a": -0.343, "field along b": 2.19, "field along c": 1.65, "mean": 1.16}}, "LAK": {"equal_mean_free_paths": {"field along a": -1.53, "field along b": 2.05, "field along c": 1.45, "mean": 0.655}, "equal_relaxation_times": {"field along a": -0.758, "field along b": 2.29, "field along c": 1.44, "mean": 0.993}}, "HSE06": {"equal_mean_free_paths": {"field along a": -1.81, "field along b": 2.06, "field along c": 1.17, "mean": 0.475}, "equal_relaxation_times": {"field along a": -1.01, "field along b": 2.17, "field along c": 0.999, "mean": 0.72}}, "r²SCAN with spin–orbit coupling": {"equal_mean_free_paths": {"field along a": -1.07, "field along b": 1.87, "field along c": 1.76, "mean": 0.853}, "equal_relaxation_times": {"field along a": -0.626, "field along b": 1.81, "field along c": 1.73, "mean": 0.974}}}, "its_mean_for_equal_paths": {"sign": "All 5 methods with a value have it positive, though they share that assumption.", "range_across_methods_1e-10_m3_C": 0.445, "as_percent_of_their_mean_size": 60.0}, "from_that_mean": {"r²SCAN": {"sign": "as of holes", "Hall_density_1e22_per_cm3": 7.83, "Hall_density_per_atom": 1.31, "Hall_mobility_for_each_nm_of_path_cm2_V_s": 0.468}, "PBEsol": {"sign": "as of holes", "Hall_density_1e22_per_cm3": 6.78, "Hall_density_per_atom": 1.13, "Hall_mobility_for_each_nm_of_path_cm2_V_s": 0.547}, "LAK": {"sign": "as of holes", "Hall_density_1e22_per_cm3": 9.53, "Hall_density_per_atom": 1.59, "Hall_mobility_for_each_nm_of_path_cm2_V_s": 0.382}, "HSE06": {"sign": "as of holes", "Hall_density_1e22_per_cm3": 13.1, "Hall_density_per_atom": 2.2, "Hall_mobility_for_each_nm_of_path_cm2_V_s": 0.274}, "r²SCAN with spin–orbit coupling": {"sign": "as of holes", "Hall_density_1e22_per_cm3": 7.32, "Hall_density_per_atom": 1.22, "Hall_mobility_for_each_nm_of_path_cm2_V_s": 0.491}}, "by_band_in_r²SCAN_for_equal_paths": {"about": "The bands near the Fermi level, upwards in energy, but for those with next to no part. Two that a screw axis sticks together on a face of the zone count as one.", "bands": [{"percent_of_the_conductivity": 56.5, "part_of_the_mean_Hall_coefficient_1e-10_m3_C": 2.5}, {"percent_of_the_conductivity": 43.5, "part_of_the_mean_Hall_coefficient_1e-10_m3_C": -1.71}]}, "magnetoresistance": {"about": "The rise of the resistivity in a field, in % and to no finer than 0.001, for equal paths. It depends only on the field times the path. A mean is over fields and currents along x, y and z. These values have no lab check.", "transverse_mean": {"r²SCAN": {"100 T nm": 1.1, "1000 T nm": 29.0}, "PBEsol": {"100 T nm": 1.1, "1000 T nm": 30.0}, "LAK": {"100 T nm": 0.98, "1000 T nm": 28.0}, "HSE06": {"100 T nm": 0.79, "1000 T nm": 26.0}, "r²SCAN with spin–orbit coupling": {"100 T nm": 1.8, "1000 T nm": 39.0}}, "longitudinal_mean": {"r²SCAN": {"100 T nm": 0.41, "1000 T nm": 13.0}, "PBEsol": {"100 T nm": 0.47, "1000 T nm": 14.0}, "LAK": {"100 T nm": 0.39, "1000 T nm": 13.0}, "HSE06": {"100 T nm": 0.3, "1000 T nm": 12.0}, "r²SCAN with spin–orbit coupling": {"100 T nm": 0.36, "1000 T nm": 10.0}}, "in_r²SCAN_at_100_T_nm": {"field along x": {"current along x": 0.52, "current along y": 1.6, "current along z": 0.77}, "field along y": {"current along x": 0.78, "current along y": 0.43, "current along z": 0.35}, "field along z": {"current along x": 1.6, "current along y": 1.3, "current along z": 0.29}}}, "Fermi_surface": {"r²SCAN": {"rho_lambda_1e-16_ohm_m2": {"along a": 23.4, "along b": 15.2, "along c": 14.8, "mean": 17.0}, "mean_speed_1e5_m_s": 3.24, "ballistic_conductance_1e15_S_m2": {"(001)": 0.466, "(100)": 0.361, "(010)": 0.463, "(110)": 0.442, "(101)": 0.417, "(011)": 0.483, "(111)": 0.45}}, "PBEsol": {"rho_lambda_1e-16_ohm_m2": {"along a": 23.2, "along b": 15.2, "along c": 14.4, "mean": 16.8}, "mean_speed_1e5_m_s": 3.07, "ballistic_conductance_1e15_S_m2": {"(001)": 0.477, "(100)": 0.366, "(010)": 0.464, "(110)": 0.443, "(101)": 0.424, "(011)": 0.487, "(111)": 0.453}}, "LAK": {"rho_lambda_1e-16_ohm_m2": {"along a": 23.7, "along b": 15.2, "along c": 14.9, "mean": 17.1}, "mean_speed_1e5_m_s": 3.26, "ballistic_conductance_1e15_S_m2": {"(001)": 0.461, "(100)": 0.356, "(010)": 0.46, "(110)": 0.439, "(101)": 0.415, "(011)": 0.48, "(111)": 0.447}}, "HSE06": {"rho_lambda_1e-16_ohm_m2": {"along a": 24.1, "along b": 15.5, "along c": 15.0, "mean": 17.4}, "mean_speed_1e5_m_s": 3.86, "ballistic_conductance_1e15_S_m2": {"(001)": 0.456, "(100)": 0.35, "(010)": 0.451, "(110)": 0.431, "(101)": 0.41, "(011)": 0.473, "(111)": 0.441}}, "r²SCAN with spin–orbit coupling": {"rho_lambda_1e-16_ohm_m2": {"along a": 23.6, "along b": 15.6, "along c": 15.1, "mean": 17.4}, "mean_speed_1e5_m_s": 3.17, "ballistic_conductance_1e15_S_m2": {"(001)": 0.454, "(100)": 0.355, "(010)": 0.45, "(110)": 0.432, "(101)": 0.411, "(011)": 0.473, "(111)": 0.441}}}, "at_0_K": {"Hall_coefficient_1e-10_m3_C": {"r²SCAN": {"equal_mean_free_paths": {"field along a": -1.16, "field along b": 2.0, "field along c": 1.9, "mean": 0.914}, "equal_relaxation_times": {"field along a": -0.709, "field along b": 2.17, "field along c": 1.64, "mean": 1.03}}}, "largest_change_of_a_component_with_finer_meshes_and_sheets_in_r²SCAN": {"equal_mean_free_paths": {"1e-10_m3_C": 0.005, "percent_of_the_largest_component": 0.3}, "equal_relaxation_times": {"1e-10_m3_C": 0.009, "percent_of_the_largest_component": 0.4}}}, "copper_calculated_likewise": {"Hall_coefficient_at_295_K_1e-10_m3_C": {"with_the_phonons'_scattering": {"r²SCAN": -0.399, "PBEsol": -0.389, "RPBE": -0.477}, "equal_mean_free_paths": {"r²SCAN": -0.357, "PBEsol": -0.358, "LAK": -0.35, "HSE06": -0.375}, "equal_relaxation_times": {"r²SCAN": -0.452, "PBEsol": -0.453, "LAK": -0.444, "HSE06": -0.472}}, "transverse_magnetoresistance_at_100_T_nm_percent": {"r²SCAN": 0.027, "PBEsol": 0.027, "LAK": 0.027, "HSE06": 0.028}}, "structure_in_r²SCAN": {"conventional_cell": {"lengths_A": [6.6266, 3.9994, 7.5681], "angles_deg": [90.0, 90.0, 90.0]}, "primitive_vectors_A": [[6.6266, 0.0, 0.0], [0.0, 3.9994, 0.0], [0.0, 0.0, 7.5681]], "fractional_sites": [["Zr", 0.021, 0.25, 0.1922], ["Zr", 0.479, 0.75, 0.6922], ["Zr", 0.979, 0.75, 0.8078], ["Zr", 0.521, 0.25, 0.3078], ["Rh", 0.145, 0.25, 0.5669], ["Rh", 0.355, 0.75, 0.0669], ["Rh", 0.855, 0.75, 0.4331], ["Rh", 0.645, 0.25, 0.9331], ["Ge", 0.2665, 0.25, 0.8858], ["Ge", 0.2335, 0.75, 0.3858], ["Ge", 0.7335, 0.75, 0.1142], ["Ge", 0.7665, 0.25, 0.6142]]}, "notes_on_the_results": {"doubts": ["In HSE06 the program warned of a possible lower state, with a gap or unpaired spins, though true metals can get that warning too. None was searched for.", "In r²SCAN its bands' parts of the mean Hall coefficient for equal paths nearly cancel, so unequal scattering could change even its sign."]}, "run_times": ["r²SCAN relaxation of the crystal, with a search for lower electronic states, in our DFT code (12 atoms): 192 s on 32 vCPUs (Intel Xeon).", "r²SCAN Fermi sheets at 295 K, with their orbits in a magnetic field, in our DFT code (12 atoms): 163 s on 16 vCPUs (AMD EPYC 9R45).", "r²SCAN Fermi sheets at 0 K, with their orbits in a magnetic field, in our DFT code, 2 runs (12 atoms): 65 to 123 s each on 16 vCPUs (AMD EPYC 9755, Intel Xeon).", "PBEsol Fermi sheets at 295 K, with their orbits in a magnetic field, in our DFT code (12 atoms): 478 s on 16 vCPUs (AMD EPYC 9755).", "LAK Fermi sheets at 295 K, with their orbits in a magnetic field, in our DFT code (12 atoms): 202 s on 16 vCPUs (AMD EPYC).", "HSE06 Fermi sheets at 295 K, with their orbits in a magnetic field, in our DFT code (12 atoms): 414 s on 16 vCPUs (Intel Xeon).", "r²SCAN with spin–orbit coupling Fermi sheets at 295 K, with their orbits in a magnetic field, in our DFT code (12 atoms): 168 s on 16 vCPUs (AMD EPYC 9R45)."]}